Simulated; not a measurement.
{"formula": "Ba5Ta4O15", "space_group": "P-3m1", "property": "the electronic and static permittivities, Born charges and optical vibrations at Γ", "method": {"name": "the dielectric response, starting from the crystal as relaxed in HSEsol", "program": "our DFT code", "run_in": "HSEsol", "by_quantity": ["birefringence: HSEsol, of the electrons alone, at long wavelengths; in size", "refractive index: HSEsol, of the electrons alone, at long wavelengths"], "in_general": "Perturbation theory gives the electronic permittivity and, except in most magnets, the Born charges. Where it can't take the ground state's functional, another stands in. Harmonic vibrations give the ions' part. Against measurements, r²SCAN's electronic permittivity was typically 5% off (HSE06's 2%), at worst 31% high or 66% low, and the top frequency 3%. Across 120 crystals, r²SCAN's static permittivity was typically 4% off below 20, and 21% above. Our DFT code gives the electrons' response and force constants. A repeat uses VASP. Our own scripts take slopes where runs give only forces or Berry phases, impose symmetry and sum rules, find the modes, and apply Gonze and Lee's formulas.", "caveats": ["Our DFT code calculated the response to a field and the vibrations at Γ by perturbation theory in HSEsol, for the relaxed crystal. The force constants come from a coarser k-mesh than usual, and are corrected by the change that r²SCAN shows between the two. The field's k-mesh was a little too coarse. So the response is corrected by two thirds of the change that r²SCAN shows from that mesh to a converged one, since HSE06's electronic permittivity changed by about that share in our tests.", "Those differ slightly, which adds to the error of any difference between the runs, and can by itself fail a check."]}, "values": {"electronic_permittivity": 4.25, "static_permittivity": 35.2, "refractive_index": 2.063, "birefringence": 0.101, "lowest_optical_vibration_at_Γ_in_cm⁻¹": 68, "highest_vibration_at_Γ_without_the_longitudinal_shift_in_cm⁻¹": 892, "highest_vibration_at_Γ_with_the_longitudinal_shift_in_cm⁻¹": 895}, "structure": {"cell": {"a": 5.74, "c": 11.73}, "sites": [["Ba", "1a", 0, 0, 0], ["Ba", "2d", "1/3", "2/3", 0.2122], ["Ba", "2d", "1/3", "2/3", 0.5665], ["Ta", "2c", 0, 0, 0.3135], ["Ta", "2d", "1/3", "2/3", 0.8962], ["O", "3e", 0.5, 0, 0], ["O", "6i", 0.1641, 0.8359, 0.386], ["O", "6i", 0.1682, 0.8318, 0.8094]], "relaxed_in": "HSEsol", "starting_structure": "a measured one from the Crystallography Open Database"}, "notes_on_the_results": {"notes": ["Our DFT code calculated the response to a field and the vibrations at Γ by perturbation theory in HSEsol, for the relaxed crystal. The force constants come from a coarser k-mesh than usual, and are corrected by the change that r²SCAN shows between the two. The field's k-mesh was a little too coarse. So the response is corrected by two thirds of the change that r²SCAN shows from that mesh to a converged one, since HSE06's electronic permittivity changed by about that share in our tests. Uncorrected, its mean is 4.22.", "Electronic permittivity ε∞, with the ions held: 4.39 in the plane of a and b and 3.98 along c, with a mean of 4.25. Well below the gap and above the vibrations, the mean gives a refractive index of 2.063, and the birefringence is 0.101, with the lower index for a field along c.", "Born charges in e, as means over directions, with their range over an element's sites: Ba +2.66 to +3.07, Ta +5.81 to +6.98, O −2.92 to −2.42.", "Static permittivity, with the ions free and the cell held: 43.8 in the plane of a and b and 17.9 along c, with a mean of 35.2. Of the 30.9 that the ions add to the mean, 10.0 comes from the vibration at 197 cm⁻¹ (kinetic energy 56% O and 42% Ta), 6.41 from that at 68 cm⁻¹ (77% Ba and 15% Ta) and 6.41 from that at 138 cm⁻¹ (61% Ba, 25% O and 14% Ta). The polar vibrations' mean frequency, weighted by what each adds and taken over inverse squares, is 116 cm⁻¹.", "Optical vibrations at Γ, without the longitudinal shift, run from 68 to 892 cm⁻¹, and number 69. The lowest one's kinetic energy is 77% Ba and 15% Ta, and the highest one's 98% O. With the field that a long polar wave brings, the highest frequency in any direction is 895 cm⁻¹."]}, "run_times": {"this_calculation": ["Our DFT code, HSEsol DFPT Γ-point phonons with their ground state (24 atoms, 18 k-points): 11 min on 32 vCPUs (AMD EPYC).", "Our DFT code, r²SCAN DFPT Γ-point phonons with their ground state, 2 runs (24 atoms): 19 s (18 k-points) and 24 s (36 k-points) on 16 vCPUs (AMD EPYC).", "Our DFT code, HSEsol single point (24 atoms, 9 k-points): 20 s on 16 vCPUs (AMD EPYC).", "Our DFT code, HSEsol DFPT permittivity and Born charges with their ground state (24 atoms, 9 k-points): 3.0 min on 16 vCPUs (AMD EPYC).", "Our DFT code, r²SCAN DFPT permittivity and Born charges with their ground state (24 atoms, 9 k-points): 43 s on 4 vCPUs (AMD EPYC).", "Our DFT code, r²SCAN DFPT permittivity and Born charges with their ground state (24 atoms, 36 k-points, further k-points of its own for the field's response): 22 s on 16 vCPUs (Intel Xeon).", "Together these used 7.2 vCPU-hours."]}}